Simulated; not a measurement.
{"material": "PtTeSe on PtSeTe", "family": "stacked monolayers of transition-metal dichalcogenides", "design": {"first": "PtSeTe", "second": "PtTeSe"}, "what": "The band offsets of one monolayer on another. The barrier for an electron is the second sheet's conduction edge less the first's, and for a hole the first's valence edge less the second's. Where a sheet's two faces are of different elements, the one named last faces the other sheet. A polar sheet's free structure may be given either way up. No sheet's stability was tested. Structures are Cartesian, in Å.", "method": "Each free sheet is relaxed in r²SCAN+rVV10 within its structure type, after a rough relaxation in PBEsol. Its band edges against the vacuum are HSE06's, with r²SCAN's shift by spin–orbit coupling. A slightly strained common cell, relaxed in r²SCAN+rVV10, adds the dipole that joining makes. It stands for a twisted or incommensurate stack, on which the spacing and binding depend. The sheets' mixing of states and screening of each other are left out, as are excitons, and an alloy is one ordered cell. All is in VASP, without spin polarisation.", "check_against_measurements": {"summary": "Five measured barriers for electrons, all between dichalcogenides of Mo, W or Pt, were missed by 0.07 eV on average, and the difference between two that share a sheet by 0.13 eV, against 0.29 for predicting no change. Three are differences of excitons' energies that neglect their binding, so are probably too small (Baranowski 2017, Catanzaro 2023, Zhao 2024), one is converted from a valence offset (Li 2021, with Goryca 2019's gaps), and the only one from tunnelling spectra was missed by 0.26 eV (Zhang 2025). No polar sheet, no sheet of Zr, Hf or Pd, and no gap or binding energy was checked.", "properties": {"barrier for electrons": {"bar": "missed, with only five measured junctions and four independent changes, where it asks for six of each (their error in a change was 0.13 eV, against 0.29 for predicting none)", "least_change_taken_as_resolved": "0.3 eV"}}, "failed": {"barrier for holes": "an error in a change of 1.12 eV, against a bar of 0.35 and 1.07 for predicting no change, mostly through three doubtful measurements among nine"}}, "first": {"name": "PtSeTe", "formula": "PtTeSe", "structure_type": "octahedra, like CdI₂", "edges_against_the_facing_vacuum_eV": {"r2SCAN": {"valence": -4.976, "conduction": -3.849}, "HSE06": {"valence": -5.115, "conduction": -3.682}, "HSE06_with_spin_orbit_shift": {"valence": -4.844, "conduction": -3.713}}, "edges_in_this_cell's_zone": ["Γ", "0.82 Å⁻¹ from Γ"], "gap_eV": 1.131, "least_direct_gap_eV": 1.656, "vacuum_rise_from_far_to_facing_side_eV": -0.883, "before_relaxing": {"symbols": ["Se", "Pt", "Te"], "cell": [[3.6608, 0.0, 0.0], [-1.8304, 3.170346, 0.0], [0.0, 0.0, 17.188142]], "positions": [[-0.0, 2.113564, 7.0], [0.0, 0.0, 8.444454], [1.8304, 1.056782, 10.188142]]}, "relaxed": {"symbols": ["Se", "Pt", "Te"], "cell": [[3.832608, 0.0, 0.0], [-1.916304, 3.319136, 0.0], [0.0, 0.0, 16.727501]], "positions": [[-0.0, 2.212757, 7.0], [-0.0, 0.0, 8.309944], [1.916304, 1.106379, 9.727501]]}}, "second": {"name": "PtTeSe", "formula": "PtTeSe", "structure_type": "octahedra, like CdI₂", "edges_against_the_facing_vacuum_eV": {"r2SCAN": {"valence": -5.848, "conduction": -4.722}, "HSE06": {"valence": -5.997, "conduction": -4.565}, "HSE06_with_spin_orbit_shift": {"valence": -5.727, "conduction": -4.596}}, "edges_in_this_cell's_zone": ["Γ", "0.82 Å⁻¹ from Γ"], "gap_eV": 1.131, "least_direct_gap_eV": 1.656, "vacuum_rise_from_far_to_facing_side_eV": 0.883, "before_relaxing": {"symbols": ["Se", "Pt", "Te"], "cell": [[3.6608, 0.0, 0.0], [-1.8304, 3.170346, 0.0], [0.0, 0.0, 17.188142]], "positions": [[-0.0, 2.113564, 7.0], [0.0, 0.0, 8.444454], [1.8304, 1.056782, 10.188142]]}, "relaxed": {"symbols": ["Se", "Pt", "Te"], "cell": [[3.832608, 0.0, 0.0], [-1.916304, 3.319136, 0.0], [0.0, 0.0, 16.727501]], "positions": [[-0.0, 2.212757, 7.0], [-0.0, 0.0, 8.309944], [1.916304, 1.106379, 9.727501]]}}, "alignment": "type II, with electrons in PtTeSe and holes in PtSeTe, 0.58 eV apart", "barriers_from_first_into_second_eV": {"electron": -0.555, "hole": 0.555}, "stack": {"principal_strains": [[0.0, -0.0], [0.0, -0.0]], "spacing_A": 3.509, "rigid_binding_meV_per_A2": 15.34, "rise_of_second_sheet_by_the_dipole_eV": 0.328, "before_relaxing": {"symbols": ["Se", "Pt", "Te", "Se", "Pt", "Te", "Se", "Pt", "Te", "Se", "Pt", "Te", "Se", "Pt", "Te", "Se", "Pt", "Te", "Se", "Pt", "Te", "Se", "Pt", "Te", "Se", "Pt", "Te", "Se", "Pt", "Te", "Se", "Pt", "Te", "Se", "Pt", "Te", "Se", "Pt", "Te", "Se", "Pt", "Te"], "cell": [[10.140128, 0.0, 0.0], [5.070064, 8.781608, 0.0], [0.0, 0.0, 22.884002]], "positions": [[10.140127, 5.854406, 7.0], [8.691538, 7.527093, 8.309944], [7.967243, 5.436233, 9.727501], [3.621474, 4.59989, 7.0], [12.313012, 6.272577, 8.309944], [11.588718, 4.181718, 9.727501], [7.242948, 3.345375, 7.0], [5.794359, 5.018062, 8.309944], [5.070064, 2.927203, 9.727501], [10.864422, 2.090859, 7.0], [9.415833, 3.763546, 8.309944], [8.691538, 1.672687, 9.727501], [4.345769, 0.836344, 7.0], [2.897179, 2.509031, 8.309944], [2.172885, 0.418172, 9.727501], [13.037307, 8.363437, 7.0], [6.518654, 1.254515, 8.309944], [10.864423, 7.945264, 9.727501], [6.518653, 7.108921, 7.0], [0.0, 0.0, 8.309944], [4.345769, 6.690749, 9.727501], [12.623012, 5.606234, 13.156501], [11.898717, 7.697093, 14.466445], [10.450128, 6.024405, 15.884002], [9.001538, 4.351719, 13.156501], [8.277243, 6.442577, 14.466445], [6.828654, 4.76989, 15.884002], [1.75859, 1.842688, 13.156501], [11.174422, 3.933546, 14.466445], [9.725833, 2.260859, 15.884002], [5.380064, 3.097203, 13.156501], [4.655769, 5.188062, 14.466445], [3.207179, 3.515374, 15.884002], [8.277243, 0.588172, 13.156501], [7.552948, 2.679031, 14.466445], [6.104359, 1.006343, 15.884002], [9.725833, 8.115265, 13.156501], [3.931474, 1.424515, 14.466445], [7.552948, 8.533436, 15.884002], [6.104358, 6.86075, 13.156501], [0.31, 0.17, 14.466445], [14.071602, 7.278921, 15.884002]]}, "relaxed": {"symbols": ["Se", "Pt", "Te", "Se", "Pt", "Te", "Se", "Pt", "Te", "Se", "Pt", "Te", "Se", "Pt", "Te", "Se", "Pt", "Te", "Se", "Pt", "Te", "Se", "Pt", "Te", "Se", "Pt", "Te", "Se", "Pt", "Te", "Se", "Pt", "Te", "Se", "Pt", "Te", "Se", "Pt", "Te", "Se", "Pt", "Te"], "cell": [[10.140128, 0.0, 0.0], [5.070064, 8.781608, 0.0], [0.0, 0.0, 22.977575]], "positions": [[10.141181, 5.856272, 7.0], [8.693192, 7.52655, 8.315987], [7.966296, 5.438381, 9.734916], [3.622216, 4.597539, 7.002555], [12.313556, 6.270167, 8.313599], [11.585431, 4.180808, 9.737902], [7.242211, 3.347312, 7.003355], [5.793698, 5.020389, 8.315282], [5.063759, 2.92444, 9.712343], [10.860453, 2.089154, 7.003147], [9.416359, 3.766876, 8.313034], [8.695385, 1.684874, 9.729573], [4.345983, 0.836621, 7.003881], [2.893002, 2.50741, 8.312609], [2.177156, 0.412829, 9.736162], [13.039964, 8.361781, 7.004189], [6.521272, 1.254171, 8.312331], [10.873454, 7.941461, 9.72847], [6.519016, 7.111099, 7.005666], [-0.000121, -0.000631, 8.321045], [4.339468, 6.689446, 9.739092], [12.619872, 5.607633, 13.233684], [11.897217, 7.696679, 14.550269], [10.44784, 6.023806, 15.977575], [9.010203, 4.347061, 13.237483], [8.275792, 6.439216, 14.549123], [6.826156, 4.768646, 15.971233], [1.755429, 1.853502, 13.235989], [11.175234, 3.934666, 14.551348], [9.73136, 2.259115, 15.972588], [5.386039, 3.100899, 13.25912], [4.653647, 5.191569, 14.549762], [3.20819, 3.5168, 15.972781], [8.27114, 0.577985, 13.241268], [7.556568, 2.678743, 14.553181], [6.104281, 1.006645, 15.97051], [9.716769, 8.114011, 13.242852], [3.930309, 1.423636, 14.551235], [7.551703, 8.530355, 15.96849], [6.110678, 6.860389, 13.232085], [0.3115, 0.170204, 14.544138], [14.07097, 7.283659, 15.969187]]}}, "run_times": ["r²SCAN+rVV10 relaxation of a free sheet in VASP, on 8×8 k-points (3 atoms): 278 s on 16 vCPUs (AMD EPYC).", "r²SCAN and HSE06 bands of a free sheet in VASP, on 12×12 k-points (3 atoms): 87 s on 16 vCPUs (Intel Xeon).", "r²SCAN bands of a free sheet with spin–orbit coupling in VASP, on 24×24 k-points (3 atoms): 518 s on 16 vCPUs (AMD EPYC).", "r²SCAN+rVV10 search for the stack's spacing in VASP, on 2×2 k-points (42 atoms): 766 s on 16 vCPUs (AMD EPYC).", "r²SCAN+rVV10 relaxation of the stack in VASP, on 2×2 k-points (42 atoms): 834 s on 16 vCPUs (AMD EPYC).", "r²SCAN+rVV10 energy and dipole of the stack in VASP, on 2×2 k-points (42 atoms): 1,020 s on 16 vCPUs (AMD EPYC).", "r²SCAN+rVV10 energy and dipole of the stack's lower sheet in VASP, on 2×2 k-points (21 atoms): 236 s on 16 vCPUs (AMD EPYC).", "r²SCAN+rVV10 energy and dipole of the stack's upper sheet in VASP, on 2×2 k-points (21 atoms): 564 s on 16 vCPUs (AMD EPYC)."]}